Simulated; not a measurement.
{"formula": "NiCo3F8", "space_group": "P1", "property": "relaxed structure and formation energy", "method": {"name": "r²SCAN+U (U = 2.4 eV on Ni and 2.3 eV on Co)", "program": "dft", "known_error": "On oxides and halides with a U in our tests, it missed measured formation enthalpies by 0.03 eV per atom and volumes by 1% on average. Its competing phases and elements may have used any of our builds. Put on one zero, their energies agreed within 0.13 meV per atom in nine of ten, but about one magnetic run in fifty ended in another state."}, "notes": ["A learned potential took the relaxation's first steps, and DFT finished it. No distortion of lower symmetry was looked for, except any that an order of spins or orbitals brings, so the crystal may be unstable against one.", "The hull is built from a list of measured and predicted phases of these elements, in the same method. Most of those were relaxed by a learned potential and then loosely by DFT, which in a few left the potential's cell as it was.", "The energies of the metals with a U, and of O₂, F₂ and Cl₂, each have a shift that is fitted to measured formation enthalpies.", "In our tests on fluorides of Cr and Co, the method favoured the metal's higher valence by about 0.2 eV per metal atom, which bears on the energy above the hull.", "A label such as Co1 counts that element's sites, in the structure's order.", "The formation energy is relative to Ni's fitted energy, Co's fitted energy and F₂'s fitted energy.", "Our list of phases has no other structure of this formula, so none was compared.", "Its gap is called direct or indirect in the zone of the magnetic cell, which is twice as large as the crystal's primitive cell and folds its bands.", "In our tests on five chlorides and bromides, the gap in r²SCAN with a U was up to 1.5 eV too narrow. We have tested no fluoride, whose gap may be several eV too narrow.", "r²SCAN+U can choose the wrong magnetic order, or give one to a crystal that really has none.", "With a U, an order of the d orbitals can distort a crystal far more than it really does."], "caution": "Some of these results are doubtful; see the notes after them.", "structure": {"cell": {"a": 4.025, "b": 6.686, "c": 6.687, "alpha": 72.41, "beta": 89.86, "gamma": 72.83}, "sites": [["Ni", "1a", 0, 0, 0], ["Co", "1a", 0.5892, 0.8041, 0.3954], ["Co", "1a", 0.6883, 0.6162, 0.9946], ["Co", "1a", 0.8983, 0.1908, 0.4], ["F", "1a", 0.0602, 0.8771, 0.3334], ["F", "1a", 0.1554, 0.6859, 0.9923], ["F", "1a", 0.4315, 0.1265, 0.4021], ["F", "1a", 0.5308, 0.9387, 0.0479], ["F", "1a", 0.6702, 0.6783, 0.6936], ["F", "1a", 0.7383, 0.5279, 0.3181], ["F", "1a", 0.8569, 0.2787, 0.0727], ["F", "1a", 0.9381, 0.1282, 0.7022]], "relaxed_in": "r²SCAN+U (U = 2.4 eV on Ni and 2.3 eV on Co)", "before_relaxation": {"source": "a calculated one from the Alexandria database", "space_group": "Cm", "cell": {"a": 13.069, "b": 4.013, "c": 6.758, "beta": 108.19}, "sites": [["Ni", "2a", 0, 0, 0], ["Co", "2a", 0.0945, 0, 0.5955], ["Co", "2a", 0.301, 0, 0.0089], ["Co", "2a", 0.3973, 0, 0.604], ["F", "2a", 0.0697, 0, 0.2953], ["F", "2a", 0.1362, 0, 0.918], ["F", "2a", 0.2616, 0, 0.6848], ["F", "2a", 0.3296, 0, 0.3064], ["F", "2a", 0.4697, 0, 0.9503], ["F", "2a", 0.5557, 0, 0.5834], ["F", "2a", 0.8421, 0, 0.9977], ["F", "2a", 0.9378, 0, 0.6642]]}}, "values": {"formation_energy_eV_per_atom": -2.241, "energy_above_hull_meV_per_atom": 109, "band_gap_eV": 3.77, "gap_is_direct": false, "least_direct_gap_eV": 3.79, "density_g_per_cm3": 3.94, "volume_Å3_per_atom": 13.6, "magnetic_order": "antiferromagnetic", "kind_of_order_is_decided_in_this_method": true, "net_moment_μB_per_formula_unit": 0.0, "dimensions_of_bonding": 3, "is_polar": true, "nearest_neighbours_Å": {"Co–F": 1.9, "Ni–F": 1.9}, "neighbours": {"Ni": "6 F at 1.90 to 2.12 Å [NiF₆ octahedron, uneven bonds, angles 79 to 99°]", "Co1, Co2 and Co3": "6 F at 1.90 to 2.21 Å [CoF₆ octahedron, uneven bonds, angles 75 to 108°]", "F1": "3 Co (1 at 2.05, 1 at 2.10 and 1 at 2.19 Å) and 1 Ni at 2.12 Å", "F2 and F7": "1 Ni at 1.99 to 2.02 Å and 2 Co at 2.05 to 2.08 Å", "F3": "3 Co (1 at 2.05, 1 at 2.06 and 1 at 2.07 Å)", "F4": "2 Ni at 2.05 and 2.06 Å and 2 Co at 2.20 and 2.21 Å", "F5": "2 Co at 1.90 and 1.93 Å (167° apart)", "F6": "3 Co (1 at 1.99, 1 at 2.05 and 1 at 2.06 Å)", "F8": "1 Ni at 1.90 Å and 1 Co at 1.93 Å (Ni–F–Co 167°)"}, "shortest_distances_of_other_pairs_Å": {"Co–Co": 3.18, "Ni–Co": 3.18}, "lowest_mixture_of_other_formulas": [{"formula": "CoF2", "space_group": "P4_2/mnm", "share_of_atoms": 0.75, "formation_energy_eV_per_atom": -2.363, "structure_is_from": "the Materials Project"}, {"formula": "NiF2", "space_group": "P4_2/mnm", "share_of_atoms": 0.25, "formation_energy_eV_per_atom": -2.309, "structure_is_from": "the Materials Project"}], "energy_above_that_mixture_meV_per_atom": 109}, "notes_on_the_results": {"notes": ["The crystal's structure is within 0.1 Å of space group Cm.", "The crystal's relaxation began in space group Cm with 12 atoms in the primitive cell, and didn't keep that symmetry.", "Through its 6 F, Ni shares edges with 5 Co, and corners with 2 Ni (Ni–F–Ni 156°) and 2 Co. Through its 6 F, Co1 shares edges with 2 Ni and 3 Co, and corners with 4 Co (Co–F–Co 151 to 167°). Through its 6 F, Co2 shares edges with 2 Ni and 2 Co, and corners with 1 Ni and 3 Co (Co–F–Co 155 to 167°). Through its 6 F, Co3 shares edges with 1 Ni and 3 Co, and corners with 1 Ni and 3 Co (Co–F–Co 151 to 157°).", "Occupations of the d shells' natural orbitals, out of 1 for each spin, with U = 2.3 eV on Co and 2.4 eV on Ni: Ni, majority 1.00 × 5 and minority 1.00 × 3, 0.11, 0.09; Co3, majority 1.00 × 4, 0.99 and minority 1.00 × 2, 0.10, 0.06, 0.03; Co2, majority 1.00 × 4, 0.99 and minority 1.00 × 2, 0.10, 0.06, 0.03; Co1, majority 1.00 × 4, 0.99 and minority 1.00 × 2, 0.09, 0.07, 0.04.", "The electrons with a U may settle in several states, and this is the lowest that a search found in this cell. The orbitals with a U have less symmetry than the starting structure, and the atoms were free to follow."]}, "run_times": {"relaxation_and_ground_state": ["The learned potential PET-OMat, first guess at the structure, which DFT may not use (12 atoms): 8 s on 4 vCPUs (Intel Xeon).", "r²SCAN+U single point (12 atoms, 72 k-points, spin-polarised): 4.3 min on 4 vCPUs (AMD EPYC).", "r²SCAN+U search for the lowest filling of the orbitals, 3 runs (spin-polarised, light settings): from 41 s (24 atoms, 12 k-points) to 6.7 min (12 atoms, 16 k-points) on 4 vCPUs (AMD EPYC), summing to 12 min.", "r²SCAN+U single point, 20 runs: from 13 s (12 atoms, 60 k-points, light settings) to 47 s (12 atoms, 60 k-points, spin-polarised) on 4 vCPUs (AMD EPYC), summing to 8.8 min.", "r²SCAN+U single point, 30 runs (24 atoms, spin-polarised): from 11 s (36 k-points, light settings) to 57 s (144 k-points) on 16 vCPUs (AMD EPYC), summing to 7.5 min.", "r²SCAN+U relaxation, 6 runs (spin-polarised): from 16 s (12 atoms, 60 k-points, 2 steps) to 2.3 min (24 atoms, 144 k-points, 5 steps) on 16 vCPUs (AMD EPYC), summing to 5.1 min.", "r²SCAN+U single point with band energies, 2 runs (24 atoms, 144 k-points, spin-polarised): 58 s (bands at 30 k-points) and 84 s (bands at 124 k-points) on 16 vCPUs (AMD EPYC).", "Together these used 5.7 vCPU-hours."]}}